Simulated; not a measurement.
{"formula": "ZnV2O6", "space_group": "Pbcn", "property": "point defect", "of": {"defect": "F on O's site", "site": ["O", "8d", 0.2467, 0.3644, 0.4046]}, "method": {"name": "HSE06 supercell at one k-point, with the atoms held where r²SCAN left them after a search in PBEsol, and corrected for its size", "program": "VASP 6.6.1, with our DFT code for the band gap and the permittivities, and pydefect 0.10.1 for the correction", "known_error": "Twenty donors' levels were 0.13 eV from measured ones on average, but the eight deeper than 0.1 eV were 0.3 off and the worst 1.2."}, "notes": ["Charges from +1 to −1 were calculated, in a supercell of 144 atoms whose images lie 11.1 Å apart. There, at one mean-value k-point, away from Γ, VASP relaxed twelve defect structures with PBEsol, and then, with r²SCAN, the best at each charge that the defect held. A relaxation stops, often at its first step in the second functional, once it is predicted to gain under 4 meV more in the first or 8 meV in the second, and that gain is counted. One that runs out of steps may have up to 50 meV left. The size correction (after Kumagai and Oba) uses a static permittivity of 22 to 34 by axis. Of three sites it is on the one that is lowest at a charge of +1, by 0.03 and 0.14 eV in PBEsol. Its other charges were started only there, and on another site its levels may differ.", "Only the nearest neighbours are listed, so longer bonds may be left out.", "In such a compound of V, HSE06's gap may be too wide as well as too narrow, and the levels' depths err with it.", "The remaining notes are on the crystal's structure and ground state.", "In our tests on thirteen oxides of pentavalent V, the gap in r²SCAN was from 13% narrower than the measured one to 30% wider, and more often wider."], "caution": "Some of these results are doubtful; see the notes after them.", "values": {"host_band_gap_eV": 3.51, "stable_charges": [1, 0], "further_charges_may_be_stable": true, "transition_levels": [{"charges": "+1/0", "above_valence_band_eV": 2.31, "below_conduction_band_eV": 1.2}]}, "structure": {"cell": {"a": 13.515, "b": 5.589, "c": 4.778}, "sites": [["Zn", "4c", 0, 0.188, 0.25], ["V", "8d", 0.1627, 0.3158, 0.7464], ["O", "8d", 0.0837, 0.1247, 0.5988], ["O", "8d", 0.0984, 0.3997, 0.0516], ["O", "8d", 0.2467, 0.3644, 0.4046]], "relaxed_in": "r²SCAN", "starting_structure": "a calculated one from the Materials Cloud three-dimensional crystals database, as copied in the data set Massive Atomic Diversity"}, "ground_state": {"method": "r²SCAN", "program": "our DFT code", "energy_above_hull_meV_per_atom": 11, "magnetic_order": "none"}, "notes_on_the_results": {"notes": ["VASP then ran HSE06 on two of the defect's structures and on the perfect cell, with the atoms held. Those are the states that were stable in r²SCAN or might become so, and the hybrid hasn't tested any other charge. The valence-band top is the perfect cell's highest level, moved by r²SCAN's step from its k-point to the true top, and the gap of 3.5 eV is HSE06's by our DFT code.", "As the Fermi level rises through the gap, the defect's charge goes from +1 to 0. (+1/0) lies 2.31 eV above the valence-band top and 1.20 eV below the conduction-band bottom. No negative state was found to be stable in the gap (but no starting structure put a second electron into the first one's distortion).", "Counting from the valence-band top, the study from r²SCAN's energies, in the same gap, has (+1/0) at 2.78 eV. That study's energy at a charge of 0 isn't plain r²SCAN's, whose self-interaction tends to spread a carrier. The trapped electron's energy is taken from its orbital, as calculated in the same structure without that carrier.", "At a charge of +1, it has 3 V at 1.98 to 2.32 Å, where O had 3 V at 1.76 to 2.25 Å. At a charge of 0, with one unpaired electron and 79% of the atoms' spin on one V, it has 3 V at 2.02 to 2.31 Å, where O had 3 V at 1.76 to 2.25 Å.", "At a charge of 0, HSE06 leaves a force of 1.2 eV/Å, net of any in the perfect cell, on an atom, so that state might gain up to some tenths of an eV by relaxing. With self-interaction taken out, the study in r²SCAN traps an electron 0.73 eV from the conduction-band bottom, at a charge of 0. Methods can differ by half an eV or more on such a carrier, even on one structure.", "At a charge of −1 the extra electrons spread widely from each of the search's usual starting structures that settled in PBEsol, whose conduction band lies too low. A DX centre isn't ruled out.", "The remaining notes are on the crystal's structure and ground state.", "Another structure of this formula, one from the Materials Project in space group C2/m, lies 6 meV per atom below the crystal."]}, "run_times": {"this_property": ["Our DFT code, r²SCAN single point (36 atoms, 24 k-points): 17 s on 4 vCPUs (AMD EPYC).", "Our DFT code, HSE06 single point with band energies (36 atoms, 24 k-points, bands at 6 k-points): 4.4 min on 16 vCPUs (AMD EPYC).", "Our DFT code, r²SCAN single point with band energies (36 atoms, 64 k-points, bands at 4 k-points): 8 s on 16 vCPUs (AMD EPYC).", "Our DFT code, r²SCAN DFPT Γ-point phonons, permittivity and Born charges with their ground state (36 atoms, 40 k-points, further k-points of its own for the field's response): 1.8 min on 16 vCPUs (AMD EPYC).", "pydefect, finite-size charge corrections, 20 runs: 2 to 8 s each on 4 vCPUs, summing to 64 s.", "Its runs, timed or not, include those on the perfect crystal, and the semilocal search for the defect's structures."]}}